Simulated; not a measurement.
{"formula": "KTl2RuCl6", "space_group": "Pmmn", "property": "electric field gradients and quadrupole couplings", "method": {"name": "r²SCAN+rVV10", "program": "dft", "known_error": "In our tests on 74 crystals, none a known magnet or with a U, 83 quadrupole couplings lay typically 10% from the measured ones, but small ones can be far off, and in four salts with nearly degenerate d orbitals Fe's Mössbauer splittings were mostly 1.6 to 3 times too large."}, "notes": ["The gradients are for atoms at rest. Vzz is the tensor's principal value of largest size. A coupling is the size of eQVzz/h, for the isotope's tabulated quadrupole moment Q (Stone, IAEA, INDC(NDS)-0833, 2021). A site's number counts its element's sites in the structure's order.", "Spin–orbit coupling is left out, which can move the gradients at and beside Tl. In our tests it moved some heavy elements' by next to nothing, and Bi's in Bi₂Se₃ by over half.", "We haven't compared a gradient at Tl with measurement, so the known error doesn't cover it.", "The gradients are those of the magnetic state, whose order, uneven filling of the orbitals or slight distortion can give a site a gradient or an asymmetry that the structure's symmetry forbids. Where it makes a site's atoms differ, the largest is given. An NQR line leaves out the hyperfine field of that order, which would split it.", "The remaining notes are on the crystal's structure and ground state.", "Without a U, the gap in r²SCAN+rVV10 of a compound with moments on an open d shell can be several times too narrow.", "The magnetic orders were compared without spin–orbit coupling, which is strong on Ru, and can change which is lowest.", "r²SCAN+rVV10 can choose the wrong magnetic order, or give one to a crystal that really has none."], "caution": "Some of these results are doubtful; see the notes after them.", "structure": {"origin_choice": 2, "cell": {"a": 6.938, "b": 10.356, "c": 8.203}, "sites": [["K", "2a", 0.25, 0.25, 0.1858], ["Tl", "4e", 0.25, 0.0435, 0.6832], ["Ru", "2b", 0.25, 0.75, 0.3041], ["Cl", "4e", 0.25, 0.523, 0.306], ["Cl", "4f", 0.5093, 0.25, 0.8981], ["Cl", "4f", 0.509, 0.25, 0.49]], "relaxed_in": "r²SCAN+rVV10", "starting_structure": "a calculated one from the Alexandria database"}, "values": {"sites": {"K": {"Vzz_1e21_V_per_m2": 0.71, "asymmetry": 0.87, "isotope": "39K", "quadrupole_coupling_size_MHz": 1.04, "highest_NQR_line_MHz": 0.58}, "Tl": {"Vzz_1e21_V_per_m2": -3.43, "asymmetry": 0.48}, "Ru": {"Vzz_1e21_V_per_m2": -18.4, "asymmetry": 0.14, "isotope": "101Ru", "quadrupole_coupling_size_MHz": 204, "highest_NQR_line_MHz": 61.1}, "Cl1": {"Vzz_1e21_V_per_m2": 13.3, "asymmetry": 0.32, "Vzz_axis": "along b (towards a neighbouring Ru)", "isotope": "35Cl", "quadrupole_coupling_size_MHz": 26.3, "highest_NQR_line_MHz": 13.4}, "Cl2": {"Vzz_1e21_V_per_m2": 14.6, "asymmetry": 0.15, "Vzz_axis": "towards a neighbouring Ru", "isotope": "35Cl", "quadrupole_coupling_size_MHz": 28.9, "highest_NQR_line_MHz": 14.5}, "Cl3": {"Vzz_1e21_V_per_m2": 12.6, "asymmetry": 0.09, "Vzz_axis": "towards a neighbouring Ru", "isotope": "35Cl", "quadrupole_coupling_size_MHz": 24.9, "highest_NQR_line_MHz": 12.5}}}, "ground_state": {"method": "r²SCAN+rVV10", "program": "dft", "energy_above_hull_meV_per_atom": 52, "magnetic_order": "antiferromagnetic"}, "notes_on_the_results": {"notes": ["By Löwdin's projections, Cl1's p orbital along the axis of Vzz holds 1.67 electrons, and the two across it 1.88 each on average; Cl2's p orbital along the axis of Vzz holds 1.67 electrons, and the two across it 1.90 each on average; Cl3's p orbital along the axis of Vzz holds 1.69 electrons, and the two across it 1.88 each on average. These counts move charge from anions to cations, so they compare only between sites with like neighbours, and to about 0.03 electron. In our tests such counts followed large changes of a gradient, but not always those of about 10%.", "Where the asymmetry is near 1, Vzz's sign and axis say little.", "The remaining notes are on the crystal's structure and ground state.", "The ground state's band edges weren't searched for again with spin–orbit coupling, so its gap with that may be too wide."]}, "run_times": {"this_property": ["r²SCAN+rVV10 single point with electric field gradients (40 atoms, 36 k-points, spin-polarised): 2.1 min on 16 vCPUs (Intel Xeon).", "r²SCAN+rVV10 single point (40 atoms, 36 k-points, spin-polarised): 2.6 min on 16 vCPUs (Intel Xeon).", "Together these used 75 vCPU-minutes."]}}